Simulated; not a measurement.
{"formula": "Sc3FeAu2", "space_group": "P4/mmm", "property": "Mössbauer parameters", "of": {"nucleus": "197Au"}, "method": {"name": "r²SCAN", "program": "dft", "known_error": "Those of linear gold(I) were 11 to 38% too small, and those of square-planar gold(III) up to 1.9 mm/s off, most of all where the measured one is near zero. These runs use the DFT code's usual PAW data, as the ground state did."}, "notes": ["The hyperfine field rests on the calculated magnetic order, leaves out its orbital and dipolar parts, which can be as large, and isn't given as a value. It has hardly been tested at this nucleus, and may be several times off.", "Spin–orbit coupling is left out, which can move the gradients at and beside Au. In our tests it moved some heavy elements' by next to nothing, and Bi's in Bi₂Se₃ by over half.", "The gradients are those of the magnetic state, whose order, uneven filling of the orbitals or slight distortion can give a site a gradient or an asymmetry that the structure's symmetry forbids.", "The line was fitted to shifts from −1.47 to +2.45 mm/s, so one outside that range may be further off.", "The remaining notes are on the crystal's structure and ground state.", "r²SCAN puts the magnetic metals Cr, Fe and Co too low in energy beside many of their compounds, so one that has been made can seem unstable, most of all where that element is among its competing phases.", "r²SCAN can give a metal moments that are too large, or that the real one lacks, and can choose the wrong order."], "values": {"sites": {"Au": {"isomer_shift_mm_per_s": null, "quadrupole_splitting_mm_per_s": -1.02, "Vzz_1e21_V_per_m2": -9.64, "asymmetry": 0, "Vzz_axis": "along c", "contact_hyperfine_field_T": null}}}, "structure": {"cell": {"a": 3.306, "c": 10.109}, "sites": [["Sc", "1a", 0, 0, 0], ["Sc", "2g", 0, 0, 0.3469], ["Fe", "1d", 0.5, 0.5, 0.5], ["Au", "2h", 0.5, 0.5, 0.1711]], "relaxed_in": "r²SCAN", "starting_structure": "a calculated one from the Alexandria database"}, "ground_state": {"method": "r²SCAN", "program": "dft", "energy_above_hull_meV_per_atom": 93, "magnetic_order": "antiferromagnetic"}, "notes_on_the_results": {"notes": ["The parameters are for atoms at rest. Velocities are for the γ ray of 77.3 keV. The splitting has the sign of eQVzz, for the ground level's tabulated quadrupole moment Q of +547 mb (Stone, IAEA, INDC(NDS)-0833, 2021).", "At Au the isomer shift comes out as +5.89 mm/s.", "At Au the calculation gives a contact hyperfine field of size 27.0 T.", "By Löwdin's projections in the DFT code, Au's d orbitals hold 9.60 electrons, and dxy + dx²−y² − (dxz + dyz)/2 − dz² is +0.01, with z along the axis of Vzz. These counts move charge from anions to cations, so they compare only between sites with like neighbours, and to about 0.03 electron. A positive imbalance makes Vzz more positive, but uneven p orbitals, which aren't counted, often outweigh it.", "The isomer shift is against a source in Pt, from the density at the nucleus by a straight line that is fitted to the measured shifts of 12 sites. It misses those by nearly a fifth of their range, so the shift isn't given as a value."]}, "run_times": {"this_property": ["r²SCAN single point with electric field gradients (12 atoms, 900 k-points, spin-polarised): 3.0 min on 4 vCPUs (Intel Xeon).", "r²SCAN single point with electric field gradients on a coarser k-mesh as a check (12 atoms, 484 k-points, spin-polarised): 4.4 min on 4 vCPUs (Intel Xeon).", "r²SCAN single point (12 atoms, 484 k-points, spin-polarised): 29 s on 16 vCPUs (AMD EPYC).", "Together these used 37 vCPU-minutes."]}}